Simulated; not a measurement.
{"formula": "Ge5Se6", "space_group": "C2/m", "property": "lattice thermal conductivity", "of": {"temperature_K": 300}, "method": {"name": "harmonic phonons by finite displacements in r²SCAN", "program": "Our DFT code for the forces and phonopy 4.13 for the interpolation, with our own scripts for the force constants and sums", "known_error": "In our tests of r²SCAN, 11 of 136 crystals with a measured structure had an imaginary mode, and in 7 crystals whose lowest mode was at 20i to 73i cm⁻¹, VASP's lay within 9 cm⁻¹ of it."}, "notes": ["The electrons are smeared by 0.15 eV, which weakens any anomaly that comes from the Fermi surface.", "In a metal an imaginary mode can depend on the functional: in our test on a compound without moments, one of about 70i cm⁻¹ in r²SCAN was a real 75 in PBEsol.", "The k-points can move a metal's low modes far: in our tests a denser mesh raised one by half in one metal, and made a large imaginary one real in another."], "caution": "Some of these results are doubtful; see the notes after them.", "values": {"conductivity_W_per_m_K": null}, "structure": {"cell": {"a": 6.703, "b": 11.729, "c": 6.752, "beta": 109.16}, "sites": [["Ge", "2a", 0, 0, 0], ["Ge", "4g", 0, 0.3206, 0], ["Ge", "4h", 0, 0.1548, 0.5], ["Se", "4i", 0.2404, 0, 0.7431], ["Se", "8j", 0.2434, 0.1685, 0.2447]], "relaxed_in": "r²SCAN", "starting_structure": "a calculated one from the Alexandria database"}, "ground_state": {"method": "r²SCAN", "program": "our DFT code", "energy_above_hull_meV_per_atom": 113, "magnetic_order": "none"}, "notes_on_the_results": {"notes": ["No conductivity was calculated, since the Boltzmann equation needs every phonon to be real.", "The imaginary modes weren't calculated again with more k-points, although too few can make one where the bands are steep.", "There are imaginary modes at 2 of the 6 wavevectors that were calculated. The lowest calculated mode is 45i cm⁻¹ at Γ. It has 58% of its kinetic energy on Ge and 42% on Se, and moves the atoms mostly along c. Ge moves furthest. So the crystal, as calculated, would distort at 0 K, unless zero-point motion prevents it. Heat can make such a structure stable, which harmonic phonons can't show."]}, "run_times": {"this_property": ["Our DFT code, r²SCAN single point, 90 runs: from 16 s (11 atoms, 256 k-points) to 70 s (22 atoms, 128 k-points) on 16 vCPUs, summing to 69 min.", "phonopy, phonon spectrum and thermal properties from given force constants (11 atoms): 2 s on 4 vCPUs (AMD EPYC).", "phonopy, phonon density of states from given force constants (11 atoms): 1 s on 4 vCPUs (AMD EPYC).", "Together these used 18 vCPU-hours."]}}